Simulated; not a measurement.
{"formula": "BeAl2O4", "space_group": "Pnma", "property": "a first look at the mean thermal expansion and, from orthorhombic up, each axis's", "method": {"name": "quasi-harmonic phonons in a learned potential, starting from the crystal as relaxed in r²SCAN", "program": "the learned potential PET-OMat", "settings": {"potential": "PET-OMat"}, "run_in": "PET-OMat", "by_quantity": ["bulk modulus: PET-OMat, Reuss's bound at 300 K, on a structure that the potential relaxed and DFT didn't", "Grüneisen parameter: PET-OMat, quasi-harmonic to first order, on a structure that the potential relaxed and DFT didn't, at 300 K", "heat capacity: PET-OMat, quasi-harmonic to first order, at constant pressure, on a structure that the potential relaxed and DFT didn't, at 300 K", "linear thermal expansion: PET-OMat, quasi-harmonic to first order, on a structure that the potential relaxed and DFT didn't, at 300 K; a mean over directions", "mean linear thermal expansion: PET-OMat, quasi-harmonic to first order, on a structure that the potential relaxed and DFT didn't; a mean over directions"], "in_general": "The potential, not DFT, relaxes the crystal, whose phonons are calculated with it pulled and pushed. Grüneisen's relation gives the expansion, at the volume of 0 K. A potential's phonons can change erratically with strain. Which axis expands most is often wrong. The potential gives the forces and stresses. Our own scripts relax the crystal and take its compliance and force constants by finite differences, phonopy interpolates those, and the scripts sum over the modes.", "caveats": ["The phonons are on a dense mesh, with the crystal pulled and pushed a little. The axes are those of its cell in Pnma, with a = 9.50, b = 5.53 and c = 4.47 Å. The values along them are very unsure: the length of our pulls alone can part two equivalent directions by 10 × 10⁻⁶/K, as it did when hcp Zr was treated as orthorhombic. It leaves out electrons, spins, defects, melting and other changes of phase, and any anharmonicity beyond the modes' shift with strain.", "This first-order formula was chosen here over the full quasi-harmonic one because it matched measured expansions better, and this crystal may have been among those compared."]}, "values": {"mean_linear_thermal_expansion_at_300_K_by_a_learned_potential_in_10⁻⁶/K": 6.3, "mean_linear_thermal_expansion_from_300_to_1000_K_by_a_learned_potential_in_10⁻⁶/K": 8.6, "mean_Grüneisen_parameter_at_300_K_by_a_learned_potential": 1.26, "thermal_pressure_coefficient_at_300_K_by_a_learned_potential_in_MPa/K": 3.85, "Reuss_bulk_modulus_at_300_K_by_a_learned_potential_in_GPa": "202.7 (and 212.4 at 0 K without vibrations)", "heat_capacity_at_constant_pressure_at_300_K_by_a_learned_potential_in_J/(K·mol_of_atoms)": 15.7, "thermal_expansion_along_a_at_300_K_by_a_learned_potential_in_10⁻⁶/K": 6.8, "thermal_expansion_along_b_at_300_K_by_a_learned_potential_in_10⁻⁶/K": 7.8, "thermal_expansion_along_c_at_300_K_by_a_learned_potential_in_10⁻⁶/K": 4.3}, "structure": {"cell": {"a": 9.403, "b": 5.473, "c": 4.422}, "sites": [["Be", "4c", 0.0925, 0.25, 0.4328], ["Al", "4a", 0, 0, 0], ["Al", "4c", 0.2726, 0.25, 0.9949], ["O", "4c", 0.0903, 0.25, 0.7868], ["O", "4c", 0.4333, 0.25, 0.241], ["O", "8d", 0.1632, 0.0157, 0.2568]], "relaxed_in": "r²SCAN", "starting_structure": "a measured one from the Crystallography Open Database"}, "notes_on_the_results": {"notes": ["Thermal expansion, quasi-harmonic to first order, in the learned potential PET-OMat, which learned PBE. The potential itself relaxed the crystal, to 8.38 Å³ per atom, and every value here is for that structure, which DFT didn't relax. The phonons are on a dense mesh, with the crystal pulled and pushed a little. The axes are those of its cell in Pnma, with a = 9.50, b = 5.53 and c = 4.47 Å. The values along them are very unsure: the length of our pulls alone can part two equivalent directions by 10 × 10⁻⁶/K, as it did when hcp Zr was treated as orthorhombic. It leaves out electrons, spins, defects, melting and other changes of phase, and any anharmonicity beyond the modes' shift with strain.", "At 300 K the mean linear coefficient is 6.3 × 10⁻⁶/K: 6.8 along a, 7.8 along b and 4.3 along c. The mean coefficient is 1.0 at 100 K, 4.1 at 200 K, 7.5 at 400 K, 8.3 at 500 K, 9.1 at 700 K, 9.5 at 1000 K and 9.7 at 1300 K, and averages 8.6 from 300 to 1000 K. The modes and the stiffness are kept as at 0 K, so a real crystal's coefficient usually rises further when hot.", "At 300 K the coefficient is the mean Grüneisen parameter, 1.26, times the heat capacity, 3.06 J/(K cm³), over three times the bulk modulus, 204.5 GPa by Reuss's bound, all at the volume that zero-point motion gives at 0 K. The first two multiply to the thermal pressure coefficient, by which the pressure rises at fixed volume: 3.85 MPa/K.", "The lowest third of the modes, at 306 cm⁻¹ on average and with 50% of their kinetic energy on Al, have a Grüneisen parameter of 1.22, and add 2.7 × 10⁻⁶/K to the mean coefficient. For the middle third (492 cm⁻¹, 69% on O) those are 1.35 and 2.3, and for the highest (728 cm⁻¹, 59% on O) 1.18 and 1.3.", "If the cell were held, the thermal pressure would grow by 3.87 along a, 4.32 along b and 3.29 along c, in MPa/K. The compliances that turn that into strain, at the volume of 0 K, are S₁₁ = 2.81, S₂₂ = 2.61, S₃₃ = 2.25, S₁₂ = −0.62, S₁₃ = −0.44 and S₂₃ = −0.33 per TPa.", "Zero-point motion changes the static crystal's volume by +1.08%, and warming to 300 K by a further +0.24%. That takes the bulk modulus from the static crystal's 212.4 GPa to 202.7. The heat capacity at 300 K is 15.6 J/(K·mol of atoms) at constant volume, and 15.7 at constant pressure."]}, "run_times": {"this_calculation": ["The learned potential PET-OMat, relaxation (28 atoms): 10 s on 4 vCPUs (AMD EPYC).", "The learned potential PET-OMat, relaxation, and quasi-harmonic phonons in supercells (28-atom unit cell): 7.4 min on 4 vCPUs (AMD EPYC).", "Together these used 30 vCPU-minutes."]}}